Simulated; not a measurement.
{"formula": "V12MnSi3", "space_group": "Pmmm", "property": "Bader charges", "method": {"name": "r²SCAN, with Bader's analysis of the density", "program": "our DFT code", "known_error": "In our tests on over 100 crystals, our DFT code's and VASP's mean charges of an element differed by 0.01 e in the median, and by about 0.3 e at most, in perchlorates, where our DFT code's match a calculation with all the electrons."}, "notes": ["Sites are numbered by element in the order of the structure's list, and are given only where an element's atoms differ by 0.05 e or more.", "A Bader charge is not an oxidation state: in a salt it's usually smaller, and in an alloy it also counts how the atoms share the space.", "Our own script averages the atoms' charges, and gives any maximum of the density on a bond between two like atoms of a non-metal or metalloid to those atoms.", "Electrons between the atoms, as in an electride, count as an atom's unless the density has a maximum there.", "The remaining notes are on the crystal's structure and ground state.", "r²SCAN can give a metal moments that are too large, or that the real one lacks, and can choose the wrong order."], "values": {"mean_charges_e": {"V": 0.47, "Mn": -1.14, "Si": -1.48}, "charges_of_unlike_sites_e": {"V1": 0.42, "V2": 0.51, "V3": 0.43, "V4": 0.5, "V5": 0.46}, "mean_basin_volumes_Å3": {"V": 11.3, "Mn": 15.6, "Si": 17.6}}, "structure": {"cell": {"a": 4.675, "b": 4.669, "c": 9.362}, "sites": [["V", "2m", 0, 0.2524, 0], ["V", "2n", 0, 0.2471, 0.5], ["V", "2s", 0.5, 0, 0.1202], ["V", "2s", 0.5, 0, 0.3711], ["V", "4x", 0.2541, 0.5, 0.2485], ["Mn", "1f", 0.5, 0.5, 0], ["Si", "1h", 0.5, 0.5, 0.5], ["Si", "2q", 0, 0, 0.2512]], "relaxed_in": "r²SCAN", "starting_structure": "a calculated one from the Alexandria database"}, "ground_state": {"method": "r²SCAN", "program": "our DFT code", "energy_above_hull_meV_per_atom": 14, "magnetic_order": "ferrimagnetic"}, "run_times": {"this_property": ["Our DFT code, r²SCAN single point with Bader charges (16 atoms, 448 k-points, spin-polarised): 1.8 min on 16 vCPUs (AMD EPYC)."]}}